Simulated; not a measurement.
{"formula": "La6PdGa3", "space_group": "Pnnm", "property": "orbital make-up of the electronic states", "method": {"name": "r²SCAN, with Löwdin's projections of the states", "program": "our DFT code", "known_error": "In our tests on 61 crystals, our DFT code and VASP agreed within 0.05 eV on a centre and 1 point on a share nine times in ten, but another choice of orbitals often changes a share by 10 to 60% of itself, and typically moves a centre by 0.1 eV, or by 0.3 for an early metal's d and 0.7 for a metal's p."}, "notes": ["Our DFT code projects the states on free atoms' orbitals, made orthogonal by Löwdin's method, and our own script averages over energy, so counts and shares are approximate.", "A shell's centre is the mean energy of the middle 80% of its filled states, over all its element's atoms, and its marks are the means around their 10% and 90% points. Its count includes its share of the bonds, so a formally empty shell has one too.", "Energies are from the Fermi level, and states are counted down to −12 eV, or −17 for La 5d, Ga 4s and Ga 4p. A shell may have gaps between its marks, so its centre is a mean and needn't be a level. Weight in a distant band can pull a mark far out, and the centre too.", "Densities of states are of both spins, and are converged to about 5%, except beside narrow peaks and in dips. Those at the Fermi level are averaged over about 0.1 eV, so beside a steep edge they take in its tail.", "The rest of the states lies in shells that aren't named, such as most elements' outer s, or in no orbital, as between the atoms. Most metals' empty p shells aren't projected on, so their neighbours' counts and shares take in part of that weight.", "The d shell of La is wide enough to take in part of the neighbours' states, so its weight in the filled states and at the Fermi level can be too high.", "The f shell of La is empty in the free atom, so its count is mixed in from other states, and its weight in the filled states and at the Fermi level depends much on the projection."], "values": {"filled_shells": {"La 5d": {"electrons_per_atom": 2.2, "centre_eV": -1.52, "lower_mark_eV": -4.8, "upper_mark_eV": -0.2}, "La 4f": {"electrons_per_atom": 0.2, "centre_eV": -1.1, "lower_mark_eV": -3.9, "upper_mark_eV": -0.1}, "Pd 4d": {"electrons_per_atom": 9.1, "centre_eV": -3.63, "lower_mark_eV": -3.8, "upper_mark_eV": -3.1}, "Ga 4s": {"electrons_per_atom": 1.2, "centre_eV": -5.63, "lower_mark_eV": -6.1, "upper_mark_eV": -4.6}, "Ga 4p": {"electrons_per_atom": 2.1, "centre_eV": -1.12, "lower_mark_eV": -2.3, "upper_mark_eV": -0.3}}, "states_at_the_fermi_level_per_eV_per_atom": 0.82, "mean_states_per_eV_per_atom_in_ranges_from_the_fermi_level": {"−1.5 to 0 eV": 0.96, "−0.3 to 0 eV": 0.93, "0 to 0.3 eV": 0.57, "0 to 1.5 eV": 1.04}, "shares_at_the_fermi_level_percent": {"La 5d": 59, "Ga 4p": 23, "La 4f": 9, "Pd 4d": 1, "Ga 4s": 1, "the rest": 7}, "states_at_the_fermi_level_per_eV_per_atom_of_its_element": {"La 5d": 0.81, "La 4f": 0.12, "Pd 4d": 0.1, "Ga 4s": 0.017, "Ga 4p": 0.64}}, "structure": {"cell": {"a": 9.462, "b": 11.43, "c": 5.384}, "sites": [["La", "4g", 0.0022, 0.2425, 0], ["La", "4g", 0.3311, 0.4418, 0], ["La", "4g", 0.335, 0.0485, 0], ["Pd", "2a", 0, 0, 0], ["Ga", "2c", 0, 0.5, 0], ["Ga", "4g", 0.3291, 0.749, 0]], "relaxed_in": "r²SCAN", "starting_structure": "a calculated one from the Alexandria database"}, "ground_state": {"method": "r²SCAN", "program": "our DFT code", "energy_above_hull_meV_per_atom": 91, "magnetic_order": "none"}, "notes_on_the_results": {"notes": ["Within 1.5 eV of the Fermi level the density of states, per eV and atom and averaged over about 0.1 eV, is highest (1.83) at the upper end of that range. Within 1.5 eV of the Fermi level it is lowest (0.48) at the lower end of that range."]}, "run_times": {"this_property": ["Our DFT code, r²SCAN single point with density of states (20 atoms, 84 k-points, 504-point k-mesh for the density of states): 2.5 min on 16 vCPUs (Intel Xeon)."]}}